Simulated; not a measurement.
{"formula": "Sc2Pd2Ag", "space_group": "P4/mbm", "property": "Bader charges", "method": {"name": "r²SCAN, with Bader's analysis of the density", "program": "our DFT code", "known_error": "In our tests on over 100 crystals, our DFT code's and VASP's mean charges of an element differed by 0.01 e in the median, and by about 0.3 e at most, in perchlorates, where our DFT code's match a calculation with all the electrons."}, "notes": ["A Bader charge is not an oxidation state: in a salt it's usually smaller, and in an alloy it also counts how the atoms share the space.", "Our own script averages the atoms' charges, and gives any maximum of the density on a bond between two like atoms of a non-metal or metalloid to those atoms.", "Electrons between the atoms, as in an electride, count as an atom's unless the density has a maximum there."], "values": {"mean_charges_e": {"Sc": 1.63, "Pd": -1.36, "Ag": -0.53}, "mean_basin_volumes_Å3": {"Sc": 11.0, "Pd": 23.4, "Ag": 23.2}}, "structure": {"cell": {"a": 7.425, "c": 3.34}, "sites": [["Sc", "4g", 0.1673, 0.6673, 0], ["Pd", "4h", 0.3673, 0.8673, 0.5], ["Ag", "2b", 0, 0, 0.5]], "relaxed_in": "r²SCAN", "starting_structure": "a calculated one from the Alexandria database"}, "ground_state": {"method": "r²SCAN", "program": "our DFT code", "energy_above_hull_meV_per_atom": 29, "magnetic_order": "none"}, "run_times": {"this_property": ["Our DFT code, r²SCAN single point with Bader charges (10 atoms, 500 k-points): 28 s on 4 vCPUs (AMD EPYC)."]}}